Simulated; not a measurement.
{"formula": "RaCa6O(PO4)4", "space_group": "R-3m", "property": "electric field gradients and quadrupole couplings", "method": {"name": "r²SCAN", "program": "dft", "known_error": "In our tests on 74 crystals, 83 quadrupole couplings of various elements lay typically 10% from the measured ones, and within 25% four times in five, though small ones can be far off."}, "notes": ["The gradients are for atoms at rest. Vzz is the tensor's principal value of largest size. A coupling is the size of eQVzz/h, for the isotope's tabulated quadrupole moment Q (Stone, IAEA, INDC(NDS)-0833, 2021). A site's number counts its element's sites in the structure's order.", "We haven't compared a gradient at Ra with measurement, so the known error doesn't cover it.", "The values leave out spin–orbit coupling.", "The remaining notes are on the crystal's structure and ground state.", "Nearly all the compounds of Ra from which the hull is built are copies of like elements' compounds, so a missing competing phase is likelier than usual.", "The gap in r²SCAN is typically 20 to 30% too narrow, by our tests."], "caution": "Some of these results are doubtful; see the notes after them.", "structure": {"cell": {"a": 7.122, "c": 25.106}, "sites": [["Ra", "3a", 0, 0, 0], ["Ca", "18h", 0.1552, 0.8448, 0.4364], ["P", "6c", 0, 0, 0.1341], ["P", "6c", 0, 0, 0.3166], ["O", "3b", 0, 0, 0.5], ["O", "6c", 0, 0, 0.1957], ["O", "6c", 0, 0, 0.3787], ["O", "18h", 0.1166, 0.8834, 0.7054], ["O", "18h", 0.1185, 0.8815, 0.1156]], "relaxed_in": "r²SCAN", "starting_structure": "a guess, made by putting other elements into another crystal's structure, with its cell estimated from like compounds, by learned potentials and a fit to DFT's volumes"}, "values": {"sites": {"Ra": {"Vzz_1e21_V_per_m2": 32.4, "asymmetry": 0.0}, "Ca": {"Vzz_1e21_V_per_m2": 2.52, "asymmetry": 0.8, "isotope": "43Ca", "quadrupole_coupling_size_MHz": 2.48, "highest_NQR_line_MHz": 0.495}, "P1": {"Vzz_1e21_V_per_m2": 0.51, "asymmetry": 0.0}, "P2": {"Vzz_1e21_V_per_m2": 0.82, "asymmetry": 0.0}, "O1": {"Vzz_1e21_V_per_m2": 1.63, "asymmetry": 0.0, "Vzz_axis": "along c", "isotope": "17O", "quadrupole_coupling_size_MHz": 1.01, "highest_NQR_line_MHz": 0.303}, "O2": {"Vzz_1e21_V_per_m2": 6.87, "asymmetry": 0.0, "Vzz_axis": "along c (towards a neighbouring P)", "isotope": "17O", "quadrupole_coupling_size_MHz": 4.25, "highest_NQR_line_MHz": 1.28}, "O3": {"Vzz_1e21_V_per_m2": 8.37, "asymmetry": 0.0, "Vzz_axis": "along c (towards a neighbouring P)", "isotope": "17O", "quadrupole_coupling_size_MHz": 5.18, "highest_NQR_line_MHz": 1.56}, "O4": {"Vzz_1e21_V_per_m2": 7.62, "asymmetry": 0.1, "Vzz_axis": "towards a neighbouring P", "isotope": "17O", "quadrupole_coupling_size_MHz": 4.72, "highest_NQR_line_MHz": 1.41}, "O5": {"Vzz_1e21_V_per_m2": 8.02, "asymmetry": 0.06, "Vzz_axis": "towards a neighbouring P", "isotope": "17O", "quadrupole_coupling_size_MHz": 4.97, "highest_NQR_line_MHz": 1.49}}}, "ground_state": {"method": "r²SCAN", "program": "dft", "energy_above_hull_meV_per_atom": 0, "magnetic_order": "none"}, "notes_on_the_results": {"notes": ["By Löwdin's projections, O3's p orbital along the axis of Vzz holds 1.55 electrons, and the two across it 1.77 each on average; O4's p orbital along the axis of Vzz holds 1.56 electrons, and the two across it 1.77 each on average; O5's p orbital along the axis of Vzz holds 1.56 electrons, and the two across it 1.77 each on average. These counts move charge from anions to cations, so they compare only between sites with like neighbours, and to about 0.03 electron. In our tests such counts followed large changes of a gradient, but not always those of about 10%.", "Where the asymmetry is near 1, Vzz's sign and axis say little."]}, "run_times": {"this_property": ["r²SCAN single point with electric field gradients (28 atoms, 128 k-points): 14 s on 16 vCPUs (Intel Xeon).", "r²SCAN single point (28 atoms, 128 k-points): 21 s on 16 vCPUs (Intel Xeon).", "Together these used 9.3 vCPU-minutes."]}}